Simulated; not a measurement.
{"formula": "K2Cd(TeO3)2", "space_group": "R-3m", "property": "relaxed structure and formation energy", "method": {"name": "r²SCAN", "program": "dft", "known_error": "On oxides and halides in our tests, it missed measured formation enthalpies by 0.07 eV per atom and volumes by 1% on average. Its competing phases and elements may have used any of our builds. Put on one zero, their energies agreed within 0.13 meV per atom in nine of ten, but about one magnetic run in fifty ended in another state."}, "notes": ["A learned potential took the relaxation's first steps, and DFT finished it. No distortion of lower symmetry was looked for, except any that an order of spins or orbitals brings, so the crystal may be unstable against one.", "The values with spin–orbit coupling rest on a further run, with no atom moved. All the others leave it out.", "The hull is built from a list of measured and predicted phases of these elements, in the same method. Most of those were relaxed by a learned potential and then loosely by DFT, which in a few left the potential's cell as it was.", "The formation energy is relative to bcc K, hcp Cd, trigonal Te and O₂ molecules.", "Our list of phases has no other structure of this formula, so none was compared.", "The gap in r²SCAN is typically 20 to 30% too narrow, by our tests."], "values": {"formation_energy_eV_per_atom": -1.439, "energy_above_hull_meV_per_atom": 18, "cohesive_energy_eV_per_atom": 3.65, "band_gap_eV": 3.98, "gap_is_direct": true, "least_direct_gap_eV": 3.98, "density_g_per_cm3": 4.57, "volume_Å3_per_atom": 17.9, "magnetic_order": "none", "formation_energy_with_spin_orbit_eV_per_atom": -1.429, "band_gap_with_spin_orbit_eV": 3.98, "least_direct_gap_with_spin_orbit_eV": 3.98, "dimensions_of_bonding": 3, "is_polar": false, "nearest_neighbours_Å": {"Te–O": 1.86, "Cd–O": 2.34, "K–O": 2.72}, "neighbours": {"K": "9 O (3 at 2.72 and 6 at 3.25 Å) and 1 Te at 3.51 Å [3 more Te at 4.03 Å]", "Cd": "6 O at 2.34 Å [CdO₆ octahedron, angles 82 to 98°]", "Te": "3 O at 1.86 Å and 1 K at 3.51 Å", "O": "1 Te at 1.86 Å, 1 Cd at 2.34 Å (Te–O–Cd 113°) and 3 K (1 at 2.72 and 2 at 3.25 Å)"}, "shortest_distances_of_other_pairs_Å": {"K–K": 3.53, "K–Cd": 3.58}, "lowest_mixture_of_other_formulas": [{"formula": "K2TeO3", "space_group": "P2_1/c", "share_of_atoms": 0.545, "formation_energy_eV_per_atom": -1.638, "structure_is_by_analogy": true}, {"formula": "CdTeO3", "space_group": "Pnma", "share_of_atoms": 0.455, "formation_energy_eV_per_atom": -1.24}], "energy_above_that_mixture_meV_per_atom": 18}, "structure": {"cell": {"a": 5.967, "c": 19.152}, "sites": [["K", "6c", 0, 0, 0.1871], ["Cd", "3a", 0, 0, 0], ["Te", "6c", 0, 0, 0.3702], ["O", "18h", 0.162, 0.838, 0.5871]], "relaxed_in": "r²SCAN", "before_relaxation": {"source": "a calculated one, made by putting other elements into a structure from the Materials Project or the Crystallography Open Database and relaxing it with the learned potential PET-OMat", "space_group": "R-3m", "cell": {"a": 6.058, "c": 19.542}, "sites": [["K", "6c", 0, 0, 0.1867], ["Cd", "3a", 0, 0, 0], ["Te", "6c", 0, 0, 0.3702], ["O", "18h", 0.1617, 0.8383, 0.5874]]}}, "notes_on_the_results": {"notes": ["Through its 6 O, Cd shares corners with 6 Te. Through its 3 O, Te shares corners with 3 Cd. That count leaves out K.", "The K₂TeO₃ in the mixture lies 3 meV per atom below a measured form, which is in space group P-3 (COD 2107217).", "No moments survive from a start with parallel spins.", "The band gap is direct, at a point near k = (0.32, 0.32, 0). The valence bands are as high at a point near k = (0.39, 0.22, 0.43), to within 0.01 eV. Here k is in the reciprocal axes of the conventional cell."]}, "run_times": {"relaxation_and_ground_state": ["The learned potential PET-MAD, first guess at the structure, which DFT may not use (11 atoms): 14 s on 4 vCPUs (Intel Xeon).", "r²SCAN single point, 3 runs (11 atoms): from 5 s (36 k-points) to 11 s (200 k-points) on 4 vCPUs, summing to 24 s.", "r²SCAN relaxation (11 atoms, 4×4×4 k-mesh, 5 steps): 8 s on 4 vCPUs (AMD EPYC).", "r²SCAN single point with band energies, 2 runs (11 atoms, 4×4×4 k-mesh): 8 s (bands at 10 k-points) and 14 s (bands at 49 k-points) on 4 vCPUs (Intel Xeon).", "r²SCAN+SOC single point with band energies (11 atoms, 36 k-points, bands at 12 k-points): 4 s on 16 vCPUs (AMD EPYC).", "Together these used 5.6 vCPU-minutes."]}}